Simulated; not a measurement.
{"molecule": "CF3COMe", "what": "The cross section and rate for the ionisation of 1,1,1-trifluoroacetone by electrons, with its polarisability, in the gas", "formula": "C3H3F3O", "smiles": "CC(=O)C(F)(F)F", "about": "Each species is calculated as one molecule in vacuum, in its lowest form found. Molecules are chosen to fill series, and some have never been made.", "series": ["The ions of aldehydes and ketones, in the gas"], "method": {"structure": "The lowest form found of the neutral, a singlet, from starts that the learned potential OrbMol-v2 proposed. It was relaxed in ωB97X-D3(BJ), in PySCF.", "cross_section": "The binary-encounter-Bethe (BEB) model of Kim and Rudd (Phys. Rev. A 50, 3954), a formula with no fitted constant, on the binding and kinetic energies of Hartree–Fock orbitals from PySCF 2.15.1. Those are in def2-TZVP. The level with the largest share (99%) of the orbital that ωB97X-D3(BJ)'s ion lacks is moved to ωB97M-V's vertical ionisation energy, as is any that lies above that, and the others keep Hartree–Fock's energies, which are often too deep. The rates depend strongly on those levels, so they're rougher than the peak. It's the total over all the ions that a collision gives, but leaves out excitation followed by autoionisation. Orbitals of like energies are listed together.", "on_G₀W₀'s_levels": "The same sum, on ωB97X-D3(BJ)'s orbitals in that basis, with their binding energies from PySCF's G₀W₀ (density-fitted, by analytic continuation), and with no level moved. Each estimates a band of the photoelectron spectrum, without spin–orbit coupling, though beyond about 20 eV a real band often breaks up into satellites. Levels that DFT puts deeper than 40 eV only keep DFT's energies, and are marked so. A level's make-up is Löwdin's, in the free atoms' orbitals.", "dipole_and_polarisability": "ωB97M-V without its VV10 term, in PySCF, with all electrons in x2c-TZVPPall and diffuse functions. The polarisability is the electronic part alone, from the dipole in small static fields."}, "checks_against_measurements": ["On 13 measured peak cross sections of main-group molecules (etchants, CO2 and halides of Si, Ga, Ge and Sn), BEB on Hartree–Fock's levels is off by a mean of 1.54 Å² (20.6%), and it misses the limits that were set beforehand (20% in values, 50% in their differences, and 85% of those with the right sign). Its mean signed error is -9.8%, and its largest is 3.71 Å². Its differences between related molecules are 38% off, and 10 of the 11 that are clearly not zero have the right sign. On those 13, BEB on G₀W₀'s levels is off by 22.7%, and misses the limits too. On 7 more (alcohols, oxides of nitrogen and C2H2), which are too few to judge, the two are off by 12.5% and 20.6%, or 16.1% and 19.5% with a rough value for SiMe4.", "The rates, and the cross sections away from the peak, aren't checked.", "On 240 measured photoelectron bands up to 20 eV, of 50 small closed-shell molecules with no metal (matched in order), G₀W₀ is off by a mean of 0.24 eV (1.6%) and at most 1.0 eV, which passes the limit of 3% that was set beforehand. On 58 measured first bands of closed shells, many with heavy atoms, G₀W₀ is off by a mean of 0.15 eV (1.3%) and at most 0.5 eV, which passes the limit of 3% that was set beforehand. Radicals' aren't checked.", "On 16 measured polarisabilities (of hydrides, halides, three metallocenes and OsO4), ωB97M-V is off by a mean of 0.31 Å³ (3.6%), which passes the limit of 6% that was set beforehand, as do its trends. Its mean signed error is -2.2%, and its largest is 0.93 Å³. Its differences between related molecules are 11% off, and 23 of the 23 that are clearly not zero have the right sign."], "vertical_ionisation_energy_eV": {"ωB97M-V": 10.84, "PBE0-D3(BJ)": 10.69, "r²SCAN-D4": 10.48, "B2GP-PLYP-D3(BJ)": 11.0, "CCSD(T)": 11.0}, "Hartree–Fock_orbitals_[binding_eV,kinetic_eV,electrons]": [[12.6, 64.0, 2, "moved to the ionisation energy"], [14.7, 45.2, 2], [15.8, 39.2, 2], [17.0, 36.2, 2], [17.9, 59.9, 4], [18.1, 94.1, 2], [18.6, 87.8, 4], [19.8, 83.2, 4], [20.5, 63.7, 2], [22.8, 75.4, 4], [24.0, 60.5, 2], [27.1, 62.6, 2], [29.1, 48.0, 2], [39.2, 73.0, 2], [44.9, 105.1, 4], [47.5, 91.2, 2], [308.0, 435.9, 4], [313.5, 436.5, 2], [560.4, 794.4, 2], [717.1, 1013.4, 6]], "BEB_cross_section_Å²": {"12 eV": 0.0796, "15 eV": 0.306, "20 eV": 1.25, "30 eV": 4.07, "50 eV": 7.36, "70 eV": 8.72, "100 eV": 9.29, "200 eV": 8.36, "500 eV": 5.43, "1000 eV": 3.43}, "its_peak": {"eV": 107, "Å²": 9.3}, "BEB_rate_coefficient_for_Maxwellian_electrons_m³_per_s": {"kT = 2 eV": {"value": 5.4e-17, "with_the_methods'_highest_and_lowest_ionisation_energies": [5e-17, 6.5e-17]}, "kT = 3 eV": {"value": 5.8e-16, "with_the_methods'_highest_and_lowest_ionisation_energies": [5.6e-16, 6.4e-16]}, "kT = 5 eV": {"value": 5.3e-15, "with_the_methods'_highest_and_lowest_ionisation_energies": [5.2e-15, 5.6e-15]}, "kT = 10 eV": {"value": 3.9e-14, "with_the_methods'_highest_and_lowest_ionisation_energies": [3.9e-14, 4e-14]}}, "on_G₀W₀'s_levels": {"G₀W₀_levels_[binding_eV,kinetic_eV,electrons,make-up]": [[11.1, 67.0, 2, "66% O 2p"], [14.1, 46.4, 2, "46% O 2p, 34% C 2p"], [14.7, 55.0, 2, "37% C 2p, 26% F 2p"], [15.7, 96.0, 2, "99% F 2p"], [16.0, 81.0, 4, "74% F 2p"], [16.2, 55.4, 2, "39% F 2p, 34% C 2p"], [16.5, 64.7, 4, "44% F 2p, 27% C 2p"], [17.3, 82.1, 2, "87% F 2p"], [17.4, 68.5, 2, "70% F 2p"], [18.3, 57.2, 2, "26% C 2p, 26% O 2p"], [20.7, 76.8, 4, "73% F 2p"], [21.5, 60.8, 2, "43% F 2p, 34% C 2p"], [24.2, 65.9, 2, "31% F 2p, 27% C 2s"], [25.6, 47.2, 2, "44% C 2s, 25% C 2p"], [33.5, 73.8, 2, "54% O 2s, 20% C 2s"], [38.7, 105.4, 4, "82% F 2s"], [41.4, 89.5, 2, "68% F 2s, 21% C 2s"], [281.8, 435.4, 4, "99% C 1s", "DFT's"], [286.8, 435.9, 2, "100% C 1s", "DFT's"], [523.8, 793.8, 2, "100% O 1s", "DFT's"], [675.2, 1012.8, 6, "100% F 1s", "DFT's"]], "BEB_cross_section_Å²": {"12 eV": 0.0527, "15 eV": 0.296, "20 eV": 1.74, "30 eV": 5.04, "50 eV": 8.66, "70 eV": 10.1, "100 eV": 10.6, "200 eV": 9.47, "500 eV": 6.1, "1000 eV": 3.84}, "its_peak": {"eV": 104, "Å²": 10.6}, "BEB_rate_coefficient_for_Maxwellian_electrons_m³_per_s": {"kT = 2 eV": 5.6e-17, "kT = 3 eV": 6.9e-16, "kT = 5 eV": 6.6e-15, "kT = 10 eV": 4.8e-14}, "agreement": "Its first level, at 11.15 eV, is 3% above ωB97M-V's vertical ionisation energy. Its peak is 14% above that on Hartree–Fock's levels, and its rate at kT = 3 eV is 18% above theirs."}, "in_ωB97M-V": {"dipole_moment_D": 2.7, "mean_polarisability_Å³": 6.44}, "atoms_in_ωB97X-D3(BJ)_Å": "C 0.000 0.000 0.000; C -1.073 0.036 1.051; O -0.892 0.139 2.230; C -2.528 -0.067 0.511; F -3.424 -0.123 1.486; F -2.662 -1.165 -0.256; F -2.803 1.003 -0.260; H -0.177 0.783 -0.742; H -0.032 -0.959 -0.523; H 0.970 0.138 0.473", "run_times": ["ωB97X-D3(BJ) relaxations of a neutral species, with its vibrations, and its single points in four functionals and with spin–orbit coupling, and its ions at that structure, its Hartree–Fock orbitals and its dipole in small fields, in PySCF (10 atoms): 478 s on 8 vCPUs (AMD EPYC).", "ωB97X-D3(BJ) single points of a neutral and its cation, with the neutral's Hartree–Fock orbitals and G0W0 levels, in PySCF (10 atoms): 57 s on 4 vCPUs (AMD EPYC)."]}